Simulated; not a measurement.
{"material": "amorphous Si₂₉Ga₈Te₆₃", "nominal_atomic_percent": {"Ga": 8.0, "Si": 29.0, "Te": 63.0}, "how_its_cells_were_made": "A learned potential (a NEP) cooled 6 melts of about 100 atoms (starting temperature 1200 K) at 0.7 K/ps, under 0.3 GPa, and another, PET-MAD, annealed them. VASP, in r²SCAN+rVV10 without spin, then relaxed each glass's atoms and volume at 0 K. The melts were cooled under a load, which was chosen to bring six trial glasses near their measured densities. So fast a quench leaves more disorder than a real glass has, and the composition may really crystallise or unmix.", "cell": "Number 1 of 6. One cell's values scatter about the glass's.", "atoms_in_the_cell": {"Ga": 8, "Si": 29, "Te": 63}, "structure": {"method": "A learned potential's quench, last relaxed in r²SCAN+rVV10 by our DFT code.", "cubic_cell_side_angstrom": 15.158, "positions_angstrom": {"Ga": [[1.11, 5.71, 2.29], [10.31, 7.3, 0.73], [0.83, 4.86, 11.15], [8.55, 0.24, 5.65], [13.7, 8.98, 7.22], [8.45, 13.98, 2.55], [5.76, 9.5, 5.61], [1.5, 9.54, 1.67]], "Si": [[2.02, 14.01, 8.32], [2.01, 2.43, 9.35], [11.08, 13.08, 11.12], [11.81, 1.78, 11.43], [3.54, 8.81, 13.97], [11.63, 10.14, 9.94], [8.69, 3.62, 6.78], [4.41, 10.81, 14.86], [11.99, 0.27, 3.36], [6.62, 6.85, 0.33], [9.9, 2.4, 8.37], [10.8, 7.85, 7.07], [12.39, 5.43, 12.9], [2.18, 10.52, 6.67], [5.57, 9.88, 9.2], [3.22, 5.16, 14.62], [7.37, 5.96, 2.38], [9.51, 1.25, 11.8], [4.24, 7.13, 0.3], [4.32, 13.55, 10.6], [11.98, 12.8, 1.69], [8.92, 4.31, 14.06], [2.93, 1.91, 1.8], [3.94, 7.92, 11.78], [9.06, 6.74, 5.83], [8.44, 7.61, 3.7], [5.36, 13.83, 14.32], [14.89, 2.32, 2.82], [3.52, 9.27, 8.21]], "Te": [[9.64, 12.31, 0.97], [10.15, 8.12, 9.54], [4.49, 3.08, 0.15], [9.6, 1.18, 3.27], [12.15, 13.06, 4.19], [3.38, 5.39, 12.04], [13.59, 1.54, 4.84], [6.59, 5.13, 13.58], [3.08, 7.52, 2.57], [0.79, 0.7, 1.18], [1.93, 3.43, 3.65], [5.67, 4.96, 3.77], [13.24, 3.93, 1.74], [9.97, 5.52, 12.13], [12.61, 7.17, 14.71], [11.51, 10.07, 6.16], [12.04, 3.28, 9.4], [0.79, 2.3, 11.54], [4.54, 13.84, 8.08], [1.13, 9.41, 14.23], [6.78, 9.46, 3.27], [13.02, 14.72, 11.52], [7.56, 13.16, 4.8], [0.62, 12.47, 6.94], [7.34, 10.36, 7.51], [13.96, 6.44, 11.19], [13.24, 10.92, 0.64], [8.9, 13.98, 11.96], [10.86, 12.22, 8.74], [12.53, 0.02, 0.92], [12.89, 6.48, 7.06], [10.77, 8.3, 3.07], [3.95, 11.42, 5.09], [8.28, 8.56, 14.69], [7.7, 5.72, 7.8], [2.97, 12.86, 14.38], [4.48, 4.94, 8.2], [8.93, 1.8, 14.17], [5.5, 11.41, 11.19], [10.59, 0.25, 7.27], [14.51, 10.04, 3.03], [0.69, 8.74, 5.69], [6.82, 2.1, 6.17], [14.02, 5.81, 3.6], [6.74, 11.72, 14.61], [0.8, 4.97, 15.0], [4.44, 0.26, 3.05], [9.51, 4.77, 1.34], [4.19, 7.53, 6.46], [3.4, 11.52, 2.06], [14.09, 9.96, 9.59], [5.24, 0.17, 12.26], [6.24, 7.96, 10.77], [6.35, 0.2, 1.07], [4.5, 2.32, 9.46], [8.04, 2.3, 10.08], [2.09, 8.65, 10.2], [11.4, 10.89, 12.35], [1.81, 13.6, 10.82], [10.2, 4.63, 5.01], [12.86, 2.97, 13.46], [1.58, 4.83, 8.5], [1.0, 1.0, 7.54]]}}, "density": {"method": "The volume that VASP's r²SCAN+rVV10 gave after the learned potential's quench.", "known_error": "It was about 4% under the measured density in 32 chalcogenide glasses and films.", "g_per_cm3": 4.49}, "thermal_conductivity": {"method": "Calculated by the harmonic theory of Allen and Feldman, in r²SCAN+rVV10 without spin, by our plane-wave PAW DFT code. That relaxed the cell's atoms again at its volume, to 0.003 eV/Å, and found its force constants by perturbation theory, at 420 eV and Γ. They were interpolated to 4×4×4 wavevectors. The long-ranged forces of the Born charges are left out in this cell, where the filled and empty levels at that k-point, which may be a defect's, lie within 0.5 eV, and the levels there are smeared by 0.05 eV. A mode's diffusivity sums its couplings to the others by the heat flux, and we gave that sum's delta function a Gaussian's standard deviation of 0.36 meV, which is four spacings of the lower half of the modes. The modes have Bose–Einstein statistics, and the structure is frozen at every temperature. Anharmonicity, the long free paths of sound waves, any electrons' heat and a film's interfaces are left out.", "known_error": "It usually reads low, and it failed its check on changes. For about 35 chalcogenide glasses and films at room temperature, it gave a median of about 0.75 of the measured value, and 0.6 to 1.15 for eight in ten. Most bulk selenides read about 0.7, as did Ge₂Sb₂Te₅, the best-measured film, while one laboratory's films and two Te-rich glasses mostly read high. It followed the changes among bulk Ge–Ga–Se glasses, but among like tellurides it did worse than assuming none. Other temperatures are unchecked, and many such glasses soften or crystallise below 600 K.", "at_300_k_w_per_m_k": 0.118, "along_x_y_and_z_at_300_k_w_per_m_k": [0.12, 0.123, 0.112], "by_temperature_w_per_m_k": {"100 K": 0.109, "150 K": 0.114, "200 K": 0.116, "250 K": 0.117, "300 K": 0.118, "400 K": 0.119, "500 K": 0.119, "600 K": 0.119}}, "run_times": ["r²SCAN+rVV10 relaxation, perturbation theory and Allen–Feldman sums in our DFT code (100 atoms): 3,731 s on 16 vCPUs (AMD EPYC)."]}